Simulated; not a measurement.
{"formula": "Fe2CoSi", "space_group": "F-43m", "property": "cell", "units": {"volume": "Å³ per atom", "a": "Å"}, "notes": ["A calculated cell leaves out zero-point and thermal expansion, unless its method names them.", "The starting structure is a calculated one from the Materials Project, with 4 atoms in the primitive cell.", "Each ground state has the lowest of a few collinear magnetic orders, which needn't be the real crystal's.", "A method without structure_from relaxed the crystal itself. Its time sums all of its runs on this crystal, with any search of magnetic orders. A method with structure_from starts from that ground state, whose runs its time leaves out, and so does one with relaxed_again_from, which then relaxes the crystal by its own method. Runs on elements and free atoms, which many crystals share, are mostly left out too. Machines differ, so like runs' times can differ severalfold. K-points are counted before symmetry."], "calculated": {"learned potentials": [{"method": "MACE-MPA-0 (a learned potential that was trained on PBE), at its own relaxed structure and not DFT's", "program": "UPET 0.3.1; MACE 0.3.16; ASE 3.30", "calculation": "a look by learned potentials", "values": {"volume": 11.07}, "vCPU_hours": 0.57, "longest_run": "The learned potentials MACE-MPA-0, PET-MAD, PET-OMat and PET-OMATPES, relaxation in each (12 atoms): 43 s on 4 vCPUs (AMD EPYC)", "time_is_shared_with": ["PET-OMATPES", "PET-OMat"]}, {"method": "PET-OMat (a learned potential that was trained on PBE), at its own relaxed structure and not DFT's", "program": "UPET 0.3.1; MACE 0.3.16; ASE 3.30", "calculation": "a look by learned potentials", "values": {"volume": 11.04}, "vCPU_hours": 0.57, "longest_run": "The learned potentials MACE-MPA-0, PET-MAD, PET-OMat and PET-OMATPES, relaxation in each (12 atoms): 43 s on 4 vCPUs (AMD EPYC)", "time_is_shared_with": ["PET-OMATPES", "MACE-MPA-0"]}, {"method": "PET-OMATPES (a learned potential that was trained on r²SCAN), at its own relaxed structure and not DFT's", "program": "UPET 0.3.1; MACE 0.3.16; ASE 3.30", "calculation": "a look by learned potentials", "values": {"volume": 10.73}, "vCPU_hours": 0.57, "longest_run": "The learned potentials MACE-MPA-0, PET-MAD, PET-OMat and PET-OMATPES, relaxation in each (12 atoms): 43 s on 4 vCPUs (AMD EPYC)", "time_is_shared_with": ["PET-OMat", "MACE-MPA-0"]}], "the local density approximation": [{"method": "LDA", "program": "our DFT code", "values": {"volume": 10.26, "a": 5.475}, "magnetic_order": "ferromagnetic", "vCPU_hours": 0.66, "longest_run": "Our DFT code, LDA single point (8 atoms, 512 k-points, spin-polarised, light settings): 60 s on 4 vCPUs (AMD EPYC)"}], "GGAs": [{"method": "AM05", "program": "VASP 6.6.1", "values": {"volume": 10.53, "a": 5.524}, "magnetic_order": "ferromagnetic"}, {"method": "BLYP", "program": "our DFT code", "values": {"volume": 11.47, "a": 5.683}, "magnetic_order": "ferromagnetic", "vCPU_hours": 0.94, "longest_run": "Our DFT code, BLYP single point (8 atoms, 432 k-points, spin-polarised, light settings): 2.6 min on 4 vCPUs (AMD EPYC)"}, {"method": "PBE", "program": "VASP 6.6.1", "values": {"volume": 11.0, "a": 5.604}, "magnetic_order": "ferromagnetic"}, {"method": "PBE", "program": "our DFT code", "values": {"volume": 11.0, "a": 5.603}, "magnetic_order": "ferromagnetic", "vCPU_hours": 0.87, "longest_run": "Our DFT code, PBE single point (8 atoms, 512 k-points, spin-polarised, light settings): 3.5 min on 4 vCPUs (AMD EPYC)"}, {"method": "PBEsol", "program": "our DFT code", "values": {"volume": 10.59, "a": 5.533}, "magnetic_order": "ferromagnetic", "vCPU_hours": 0.57, "longest_run": "Our DFT code, PBEsol single point (4 atoms, 9×9×9 k-mesh, spin-polarised, light settings): 72 s on 4 vCPUs (AMD EPYC)"}, {"method": "PBEsol", "program": "VASP 6.6.1", "values": {"volume": 10.6, "a": 5.535}, "magnetic_order": "ferromagnetic"}, {"method": "revPBE", "program": "our DFT code", "values": {"volume": 11.18, "a": 5.635}, "magnetic_order": "ferromagnetic", "vCPU_hours": 0.9, "longest_run": "Our DFT code, revPBE single point (8 atoms, 512 k-points, spin-polarised, light settings): 2.4 min on 4 vCPUs (AMD EPYC)"}, {"method": "RPBE", "program": "our DFT code", "values": {"volume": 11.25, "a": 5.647}, "magnetic_order": "ferromagnetic", "vCPU_hours": 1.0, "longest_run": "Our DFT code, RPBE single point (8 atoms, 512 k-points, spin-polarised, light settings): 3.9 min on 4 vCPUs (AMD EPYC)"}], "GGAs with dispersion forces": [{"method": "BEEF-vdW", "program": "VASP 6.6.1", "values": {"volume": 11.11, "a": 5.622}, "magnetic_order": "ferromagnetic"}, {"method": "optB86b-vdW", "program": "VASP 6.6.1", "values": {"volume": 10.8, "a": 5.57}, "magnetic_order": "ferromagnetic"}, {"method": "optB88-vdW", "program": "VASP 6.6.1", "values": {"volume": 10.98, "a": 5.601}, "magnetic_order": "ferromagnetic"}, {"method": "PBE+D3", "program": "our DFT code", "values": {"volume": 10.68, "a": 5.55}, "magnetic_order": "ferromagnetic", "vCPU_hours": 0.93, "longest_run": "Our DFT code, PBE+D3 single point (8 atoms, 512 k-points, spin-polarised, light settings): 2.0 min on 4 vCPUs (AMD EPYC)"}, {"method": "rev-vdW-DF2", "program": "VASP 6.6.1", "values": {"volume": 10.82, "a": 5.573}, "magnetic_order": "ferromagnetic"}, {"method": "revPBE+D3", "program": "our DFT code", "values": {"volume": 10.57, "a": 5.53}, "magnetic_order": "ferromagnetic", "vCPU_hours": 0.84, "longest_run": "Our DFT code, revPBE+D3 single point (8 atoms, 512 k-points, spin-polarised, light settings): 92 s on 4 vCPUs (AMD EPYC)"}, {"method": "rVV10", "program": "VASP 6.6.1", "values": {"volume": 11.12, "a": 5.625}, "magnetic_order": "ferromagnetic"}, {"method": "vdW-DF-cx", "program": "VASP 6.6.1", "values": {"volume": 10.68, "a": 5.549}, "magnetic_order": "ferromagnetic"}, {"method": "vdW-DF2", "program": "VASP 6.6.1", "values": {"volume": 11.68, "a": 5.716}, "magnetic_order": "ferromagnetic"}, {"method": "vdW-DF3-opt2", "program": "VASP 6.6.1", "values": {"volume": 10.78, "a": 5.567}, "magnetic_order": "ferromagnetic"}], "meta-GGAs": [{"method": "LAK", "program": "VASP 6.6.1", "values": {"volume": 11.47, "a": 5.683}, "magnetic_order": "ferromagnetic"}, {"method": "MS2", "program": "VASP 6.6.1", "notes": ["In our tests on magnetic metals, MS2's runs in VASP on one structure settled in states up to 0.17 eV per atom apart."], "values": {"volume": 10.69, "a": 5.552}, "magnetic_order": "ferromagnetic"}, {"method": "OFR2", "program": "VASP 6.6.1", "values": {"volume": 10.65, "a": 5.545}, "magnetic_order": "ferromagnetic"}, {"method": "revTPSS", "program": "VASP 6.6.1", "values": {"volume": 10.59, "a": 5.534}, "magnetic_order": "ferromagnetic"}, {"method": "r²SCAN", "program": "our DFT code", "values": {"volume": 10.78, "a": 5.566}, "magnetic_order": "ferromagnetic", "vCPU_hours": 2.4, "H100_GPU_hours": 0.0034, "longest_run": "Our DFT code, r²SCAN single point (8 atoms, 512 k-points, spin-polarised, light settings): 6.5 min on 4 vCPUs (Intel Xeon 6975P-C)"}, {"method": "r²SCAN", "program": "VASP 6.6.1", "values": {"volume": 10.75, "a": 5.562}, "magnetic_order": "ferromagnetic"}, {"method": "r²SCAN+D3", "program": "our DFT code", "values": {"volume": 10.63, "a": 5.54}, "magnetic_order": "ferromagnetic", "vCPU_hours": 2.4, "longest_run": "Our DFT code, r²SCAN+D3 single point (8 atoms, 512 k-points, spin-polarised, light settings): 5.4 min on 4 vCPUs (AMD EPYC)"}, {"method": "r²SCAN+D4", "program": "our DFT code", "values": {"volume": 10.68, "a": 5.55}, "magnetic_order": "ferromagnetic", "vCPU_hours": 2.3, "longest_run": "Our DFT code, r²SCAN+D4 single point (8 atoms, 512 k-points, spin-polarised, light settings): 5.9 min on 4 vCPUs (AMD EPYC)"}, {"method": "r²SCAN+rVV10", "program": "our DFT code", "values": {"volume": 10.69, "a": 5.551}, "magnetic_order": "ferromagnetic", "vCPU_hours": 2.6, "longest_run": "Our DFT code, r²SCAN+rVV10 single point, with its SCF unconverged (8 atoms, 512 k-points, spin-polarised, light settings): 6.3 min on 4 vCPUs (AMD EPYC)"}], "hybrid functionals": [{"method": "B3LYP", "program": "our DFT code", "values": {"volume": 11.92, "a": 5.757}, "magnetic_order": "antiferromagnetic, undecided", "vCPU_hours": 16, "H100_GPU_hours": 0.0034, "longest_run": "Our DFT code, B3LYP relaxation (8 atoms, 256 k-points, spin-polarised, 7 steps): 31 min on 16 vCPUs (Intel Xeon)"}, {"method": "HSE06", "program": "our DFT code", "values": {"volume": 11.68, "a": 5.718}, "magnetic_order": "antiferromagnetic, undecided", "vCPU_hours": 10, "H100_GPU_hours": 0.0034, "longest_run": "Our DFT code, HSE06 relaxation (8 atoms, 256 k-points, spin-polarised, 7 steps): 12 min on 16 vCPUs (AMD EPYC)"}, {"method": "HSE06+D3", "program": "our DFT code", "values": {"volume": 10.66, "a": 5.546}, "magnetic_order": "ferromagnetic, undecided", "vCPU_hours": 7.9, "longest_run": "Our DFT code, HSE06+D3 relaxation (8 atoms, 256 k-points, spin-polarised, 5 steps): 7.3 min on 16 vCPUs (AMD EPYC)"}, {"method": "HSEsol", "program": "our DFT code", "values": {"volume": 10.75, "a": 5.562}, "magnetic_order": "ferromagnetic", "vCPU_hours": 7.4, "H100_GPU_hours": 0.0034, "longest_run": "Our DFT code, HSEsol relaxation (8 atoms, 256 k-points, spin-polarised, 5 steps): 11 min on 16 vCPUs (AMD EPYC)"}, {"method": "PBE0", "program": "our DFT code", "values": {"volume": 11.65, "a": 5.712}, "magnetic_order": "antiferromagnetic", "vCPU_hours": 19, "H100_GPU_hours": 0.0034, "longest_run": "Our DFT code, PBE0 relaxation (8 atoms, 256 k-points, spin-polarised, 7 steps): 25 min on 16 vCPUs (Intel Xeon)"}, {"method": "r²SCAN0", "program": "our DFT code", "values": {"volume": 11.81, "a": 5.739}, "magnetic_order": "antiferromagnetic", "vCPU_hours": 10, "H100_GPU_hours": 0.0034, "longest_run": "Our DFT code, r²SCAN0 relaxation (8 atoms, 256 k-points, spin-polarised, 7 steps): 13 min on 16 vCPUs (AMD EPYC)"}, {"method": "r²SCANh", "program": "our DFT code", "values": {"volume": 10.86, "a": 5.579}, "magnetic_order": "ferromagnetic", "vCPU_hours": 8.3, "H100_GPU_hours": 0.0034, "longest_run": "Our DFT code, r²SCANh relaxation (8 atoms, 256 k-points, spin-polarised, 5 steps): 9.2 min on 16 vCPUs (AMD EPYC)"}]}, "without_a_value": [{"methods": ["r²SCAN in ABINIT"], "why": "It gave no result. The electrons did not reach self-consistency."}, {"methods": ["PBE+U in our DFT code"], "why": "Our set-up doesn't run it: PBE+U's Hubbard U and elements' energies were fitted to oxides, and don't hold in an alloy."}, {"methods": ["SCAN in VASP"], "why": "Our set-up doesn't run it."}, {"methods": ["r²SCAN-L in VASP"], "why": "It gave no result. The electrons settled in another state when the bands were calculated."}]}